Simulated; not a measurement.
{"series": "A molecule breaks one of a surface atom's bonds (the etchant: HF; the proton's relay: none; the surface: Si(100)-(2×1), with one H on each dimer atom; the site: 1; the bond: to *Si (a back bond); the atom's end groups: F; the atom's bonds to the solid: 3)", "what_changes": "the O atoms in its back bonds", "about": "These values are gathered from the members' own records, and the series may have further members that aren't given here. A pair of members is compared in the methods that have both. The methods disagree on it if two put it in opposite orders, each by more than any stated margin, and it's otherwise too close to tell if one is within that margin. Signs are counted likewise. A percentage is null where the mean size is within the margin. Agreement between methods doesn't show that they're right.", "quantities": [{"quantity": "the barrier from the lowest earlier minimum on the surface to the saddle, in eV", "methods_and_checks": ["Plane-wave PAW DFT on slabs in the DFT code, with no zero-point terms. A learned potential proposed the structures, r²SCAN+rVV10 converged them, and any other method is a single point on those. Where 17 saddles from the same search were set against experiments, mostly for small molecules on silicon and metals, r²SCAN+rVV10's energy from the gas was off by 0.38 eV on average (70% of their mean size), and too low in 16. Against seven measured activation energies of eliminations from silanes, halodisilanes and germanes in the gas, r²SCAN+rVV10 with zero-point terms was off by 0.18 eV on average (8%), and missed our mark on the changes between like reactions (0.28 eV off, or about 100% of their mean size). On those molecules ωB97M-V (7%) and CCSD(T) (5%) met our marks. The highest step of one atom's removal didn't predict the measured activation energies of eight whole etches of Si and SiO₂, and missed our mark. Three of those, all by halogens or their atoms, had a stage for which no path to a stable product was found, and the other five were off by 0.8 eV on average (about 80%). RPBE has no dispersion term, so can put a state that dispersion binds, as it does a large adsorbed molecule, far too high. The methods' agreement is therefore also counted without it. A value “on a cluster” is a hybrid's on the slab, corrected to the named method on a cluster that is cut from it, and so isn't independent of that hybrid's."], "members": [{"member": "0", "note": "Its own record lists a doubt.", "r²SCAN+rVV10": 1.56, "CCSD(T) on a cluster": 1.91, "HSE06-D3(BJ)": 1.72, "rev-vdW-DF2": 1.51, "RPBE": 1.59, "ωB97M-V": 1.79}, {"member": "1", "note": "Its own record lists a doubt.", "r²SCAN+rVV10": 1.59, "CCSD(T) on a cluster": 1.93, "HSE06-D3(BJ)": 1.73, "rev-vdW-DF2": 1.57, "RPBE": 1.6, "ωB97M-V": 1.79}], "agreement": {"margin": 0.03, "all methods but CCSD(T) on a cluster and RPBE": {"on_each_member's_sign": {"agree": 2, "disagree": 0}, "on_each_pair's_order": {"agree": 0, "disagree": 0, "too_close_to_tell": 1}}, "all methods": {"on_each_member's_sign": {"agree": 2, "disagree": 0}, "on_each_pair's_order": {"agree": 0, "disagree": 0, "too_close_to_tell": 1}}, "HSE06-D3(BJ) against r²SCAN+rVV10": {"on_each_member's_sign": {"agree": 2, "disagree": 0}, "on_each_pair's_order": {"agree": 0, "disagree": 0, "too_close_to_tell": 1}, "mean_difference": 0.15, "mean_absolute_difference_as_percent_of_the_mean_size": 9.5, "mean_absolute_difference_in_changes_between_members_as_percent_of_their_mean_size": 66.7}, "rev-vdW-DF2 against r²SCAN+rVV10": {"on_each_member's_sign": {"agree": 2, "disagree": 0}, "on_each_pair's_order": {"agree": 0, "disagree": 0, "too_close_to_tell": 1}, "mean_difference": -0.035, "mean_absolute_difference_as_percent_of_the_mean_size": 2.2, "mean_absolute_difference_in_changes_between_members_as_percent_of_their_mean_size": 100.0}, "ωB97M-V against r²SCAN+rVV10": {"on_each_member's_sign": {"agree": 2, "disagree": 0}, "on_each_pair's_order": {"agree": 0, "disagree": 0, "too_close_to_tell": 1}, "mean_difference": 0.215, "mean_absolute_difference_as_percent_of_the_mean_size": 13.7, "mean_absolute_difference_in_changes_between_members_as_percent_of_their_mean_size": 100.0}, "CCSD(T) on a cluster against r²SCAN+rVV10": {"on_each_member's_sign": {"agree": 2, "disagree": 0}, "on_each_pair's_order": {"agree": 0, "disagree": 0, "too_close_to_tell": 1}, "mean_difference": 0.345, "mean_absolute_difference_as_percent_of_the_mean_size": 21.9, "mean_absolute_difference_in_changes_between_members_as_percent_of_their_mean_size": 33.3}, "RPBE against r²SCAN+rVV10": {"on_each_member's_sign": {"agree": 2, "disagree": 0}, "on_each_pair's_order": {"agree": 0, "disagree": 0, "too_close_to_tell": 1}, "mean_difference": 0.02, "mean_absolute_difference_as_percent_of_the_mean_size": 1.3, "mean_absolute_difference_in_changes_between_members_as_percent_of_their_mean_size": 66.7}}}, {"quantity": "the largest rise on the whole way from the reactants to the products, any desorption included, in eV", "methods_and_checks": ["Plane-wave PAW DFT on slabs in the DFT code, with no zero-point terms. A learned potential proposed the structures, r²SCAN+rVV10 converged them, and any other method is a single point on those. Where 17 saddles from the same search were set against experiments, mostly for small molecules on silicon and metals, r²SCAN+rVV10's energy from the gas was off by 0.38 eV on average (70% of their mean size), and too low in 16. Against seven measured activation energies of eliminations from silanes, halodisilanes and germanes in the gas, r²SCAN+rVV10 with zero-point terms was off by 0.18 eV on average (8%), and missed our mark on the changes between like reactions (0.28 eV off, or about 100% of their mean size). On those molecules ωB97M-V (7%) and CCSD(T) (5%) met our marks. The highest step of one atom's removal didn't predict the measured activation energies of eight whole etches of Si and SiO₂, and missed our mark. Three of those, all by halogens or their atoms, had a stage for which no path to a stable product was found, and the other five were off by 0.8 eV on average (about 80%). RPBE has no dispersion term, so can put a state that dispersion binds, as it does a large adsorbed molecule, far too high. The methods' agreement is therefore also counted without it. A value “on a cluster” is a hybrid's on the slab, corrected to the named method on a cluster that is cut from it, and so isn't independent of that hybrid's."], "members": [{"member": "0", "note": "Its own record lists a doubt.", "r²SCAN+rVV10": 1.56, "CCSD(T) on a cluster": 1.91, "HSE06-D3(BJ)": 1.72, "rev-vdW-DF2": 1.51, "RPBE": 1.59, "ωB97M-V": 1.79}, {"member": "1", "note": "Its own record lists a doubt.", "r²SCAN+rVV10": 1.59, "CCSD(T) on a cluster": 1.93, "HSE06-D3(BJ)": 1.73, "rev-vdW-DF2": 1.57, "RPBE": 1.6, "ωB97M-V": 1.79}], "agreement": {"margin": 0.03, "all methods but CCSD(T) on a cluster and RPBE": {"on_each_member's_sign": {"agree": 2, "disagree": 0}, "on_each_pair's_order": {"agree": 0, "disagree": 0, "too_close_to_tell": 1}}, "all methods": {"on_each_member's_sign": {"agree": 2, "disagree": 0}, "on_each_pair's_order": {"agree": 0, "disagree": 0, "too_close_to_tell": 1}}, "HSE06-D3(BJ) against r²SCAN+rVV10": {"on_each_member's_sign": {"agree": 2, "disagree": 0}, "on_each_pair's_order": {"agree": 0, "disagree": 0, "too_close_to_tell": 1}, "mean_difference": 0.15, "mean_absolute_difference_as_percent_of_the_mean_size": 9.5, "mean_absolute_difference_in_changes_between_members_as_percent_of_their_mean_size": 66.7}, "rev-vdW-DF2 against r²SCAN+rVV10": {"on_each_member's_sign": {"agree": 2, "disagree": 0}, "on_each_pair's_order": {"agree": 0, "disagree": 0, "too_close_to_tell": 1}, "mean_difference": -0.035, "mean_absolute_difference_as_percent_of_the_mean_size": 2.2, "mean_absolute_difference_in_changes_between_members_as_percent_of_their_mean_size": 100.0}, "ωB97M-V against r²SCAN+rVV10": {"on_each_member's_sign": {"agree": 2, "disagree": 0}, "on_each_pair's_order": {"agree": 0, "disagree": 0, "too_close_to_tell": 1}, "mean_difference": 0.215, "mean_absolute_difference_as_percent_of_the_mean_size": 13.7, "mean_absolute_difference_in_changes_between_members_as_percent_of_their_mean_size": 100.0}, "CCSD(T) on a cluster against r²SCAN+rVV10": {"on_each_member's_sign": {"agree": 2, "disagree": 0}, "on_each_pair's_order": {"agree": 0, "disagree": 0, "too_close_to_tell": 1}, "mean_difference": 0.345, "mean_absolute_difference_as_percent_of_the_mean_size": 21.9, "mean_absolute_difference_in_changes_between_members_as_percent_of_their_mean_size": 33.3}, "RPBE against r²SCAN+rVV10": {"on_each_member's_sign": {"agree": 2, "disagree": 0}, "on_each_pair's_order": {"agree": 0, "disagree": 0, "too_close_to_tell": 1}, "mean_difference": 0.02, "mean_absolute_difference_as_percent_of_the_mean_size": 1.3, "mean_absolute_difference_in_changes_between_members_as_percent_of_their_mean_size": 66.7}}}, {"quantity": "the saddle's energy from the gas, in eV", "methods_and_checks": ["Plane-wave PAW DFT on slabs in the DFT code, with no zero-point terms. A learned potential proposed the structures, r²SCAN+rVV10 converged them, and any other method is a single point on those. Where 17 saddles from the same search were set against experiments, mostly for small molecules on silicon and metals, r²SCAN+rVV10's energy from the gas was off by 0.38 eV on average (70% of their mean size), and too low in 16. Against seven measured activation energies of eliminations from silanes, halodisilanes and germanes in the gas, r²SCAN+rVV10 with zero-point terms was off by 0.18 eV on average (8%), and missed our mark on the changes between like reactions (0.28 eV off, or about 100% of their mean size). On those molecules ωB97M-V (7%) and CCSD(T) (5%) met our marks. The highest step of one atom's removal didn't predict the measured activation energies of eight whole etches of Si and SiO₂, and missed our mark. Three of those, all by halogens or their atoms, had a stage for which no path to a stable product was found, and the other five were off by 0.8 eV on average (about 80%). RPBE has no dispersion term, so can put a state that dispersion binds, as it does a large adsorbed molecule, far too high. The methods' agreement is therefore also counted without it. A value “on a cluster” is a hybrid's on the slab, corrected to the named method on a cluster that is cut from it, and so isn't independent of that hybrid's."], "members": [{"member": "0", "note": "Its own record lists a doubt.", "r²SCAN+rVV10": 1.17, "CCSD(T) on a cluster": 1.57, "HSE06-D3(BJ)": 1.39, "rev-vdW-DF2": 1.17, "RPBE": 1.53, "ωB97M-V": 1.41}, {"member": "1", "note": "Its own record lists a doubt.", "r²SCAN+rVV10": 1.18, "CCSD(T) on a cluster": 1.55, "HSE06-D3(BJ)": 1.38, "rev-vdW-DF2": 1.2, "RPBE": 1.53, "ωB97M-V": 1.4}], "agreement": {"margin": 0.03, "all methods but CCSD(T) on a cluster and RPBE": {"on_each_member's_sign": {"agree": 2, "disagree": 0}, "on_each_pair's_order": {"agree": 0, "disagree": 0, "too_close_to_tell": 1}}, "all methods": {"on_each_member's_sign": {"agree": 2, "disagree": 0}, "on_each_pair's_order": {"agree": 0, "disagree": 0, "too_close_to_tell": 1}}, "HSE06-D3(BJ) against r²SCAN+rVV10": {"on_each_member's_sign": {"agree": 2, "disagree": 0}, "on_each_pair's_order": {"agree": 0, "disagree": 0, "too_close_to_tell": 1}, "mean_difference": 0.21, "mean_absolute_difference_as_percent_of_the_mean_size": 17.9, "mean_absolute_difference_in_changes_between_members_as_percent_of_their_mean_size": null}, "rev-vdW-DF2 against r²SCAN+rVV10": {"on_each_member's_sign": {"agree": 2, "disagree": 0}, "on_each_pair's_order": {"agree": 0, "disagree": 0, "too_close_to_tell": 1}, "mean_difference": 0.01, "mean_absolute_difference_as_percent_of_the_mean_size": 0.9, "mean_absolute_difference_in_changes_between_members_as_percent_of_their_mean_size": null}, "ωB97M-V against r²SCAN+rVV10": {"on_each_member's_sign": {"agree": 2, "disagree": 0}, "on_each_pair's_order": {"agree": 0, "disagree": 0, "too_close_to_tell": 1}, "mean_difference": 0.23, "mean_absolute_difference_as_percent_of_the_mean_size": 19.6, "mean_absolute_difference_in_changes_between_members_as_percent_of_their_mean_size": null}, "CCSD(T) on a cluster against r²SCAN+rVV10": {"on_each_member's_sign": {"agree": 2, "disagree": 0}, "on_each_pair's_order": {"agree": 0, "disagree": 0, "too_close_to_tell": 1}, "mean_difference": 0.385, "mean_absolute_difference_as_percent_of_the_mean_size": 32.8, "mean_absolute_difference_in_changes_between_members_as_percent_of_their_mean_size": null}, "RPBE against r²SCAN+rVV10": {"on_each_member's_sign": {"agree": 2, "disagree": 0}, "on_each_pair's_order": {"agree": 0, "disagree": 0, "too_close_to_tell": 1}, "mean_difference": 0.355, "mean_absolute_difference_as_percent_of_the_mean_size": 30.2, "mean_absolute_difference_in_changes_between_members_as_percent_of_their_mean_size": null}}}, {"quantity": "the adsorption energy, in eV", "methods_and_checks": ["Plane-wave PAW DFT on slabs in the DFT code, with no zero-point terms. A learned potential proposed the structures, r²SCAN+rVV10 converged them, and any other method is a single point on those. Where 17 saddles from the same search were set against experiments, mostly for small molecules on silicon and metals, r²SCAN+rVV10's energy from the gas was off by 0.38 eV on average (70% of their mean size), and too low in 16. Against seven measured activation energies of eliminations from silanes, halodisilanes and germanes in the gas, r²SCAN+rVV10 with zero-point terms was off by 0.18 eV on average (8%), and missed our mark on the changes between like reactions (0.28 eV off, or about 100% of their mean size). On those molecules ωB97M-V (7%) and CCSD(T) (5%) met our marks. The highest step of one atom's removal didn't predict the measured activation energies of eight whole etches of Si and SiO₂, and missed our mark. Three of those, all by halogens or their atoms, had a stage for which no path to a stable product was found, and the other five were off by 0.8 eV on average (about 80%). RPBE has no dispersion term, so can put a state that dispersion binds, as it does a large adsorbed molecule, far too high. The methods' agreement is therefore also counted without it. A value “on a cluster” is a hybrid's on the slab, corrected to the named method on a cluster that is cut from it, and so isn't independent of that hybrid's."], "members": [{"member": "0", "note": "Its own record lists a doubt.", "r²SCAN+rVV10": -0.39, "CCSD(T) on a cluster": -0.34, "HSE06-D3(BJ)": -0.33, "rev-vdW-DF2": -0.34, "RPBE": -0.07, "ωB97M-V": -0.38}, {"member": "1", "note": "Its own record lists a doubt.", "r²SCAN+rVV10": -0.4, "CCSD(T) on a cluster": -0.38, "HSE06-D3(BJ)": -0.35, "rev-vdW-DF2": -0.37, "RPBE": -0.08, "ωB97M-V": -0.39}], "agreement": {"margin": 0.03, "all methods but CCSD(T) on a cluster and RPBE": {"on_each_member's_sign": {"agree": 2, "disagree": 0}, "on_each_pair's_order": {"agree": 0, "disagree": 0, "too_close_to_tell": 1}}, "all methods": {"on_each_member's_sign": {"agree": 2, "disagree": 0}, "on_each_pair's_order": {"agree": 0, "disagree": 0, "too_close_to_tell": 1}}, "HSE06-D3(BJ) against r²SCAN+rVV10": {"on_each_member's_sign": {"agree": 2, "disagree": 0}, "on_each_pair's_order": {"agree": 0, "disagree": 0, "too_close_to_tell": 1}, "mean_difference": 0.055, "mean_absolute_difference_as_percent_of_the_mean_size": 13.9, "mean_absolute_difference_in_changes_between_members_as_percent_of_their_mean_size": null}, "rev-vdW-DF2 against r²SCAN+rVV10": {"on_each_member's_sign": {"agree": 2, "disagree": 0}, "on_each_pair's_order": {"agree": 0, "disagree": 0, "too_close_to_tell": 1}, "mean_difference": 0.04, "mean_absolute_difference_as_percent_of_the_mean_size": 10.1, "mean_absolute_difference_in_changes_between_members_as_percent_of_their_mean_size": null}, "ωB97M-V against r²SCAN+rVV10": {"on_each_member's_sign": {"agree": 2, "disagree": 0}, "on_each_pair's_order": {"agree": 0, "disagree": 0, "too_close_to_tell": 1}, "mean_difference": 0.01, "mean_absolute_difference_as_percent_of_the_mean_size": 2.5, "mean_absolute_difference_in_changes_between_members_as_percent_of_their_mean_size": null}, "CCSD(T) on a cluster against r²SCAN+rVV10": {"on_each_member's_sign": {"agree": 2, "disagree": 0}, "on_each_pair's_order": {"agree": 0, "disagree": 0, "too_close_to_tell": 1}, "mean_difference": 0.035, "mean_absolute_difference_as_percent_of_the_mean_size": 8.9, "mean_absolute_difference_in_changes_between_members_as_percent_of_their_mean_size": null}, "RPBE against r²SCAN+rVV10": {"on_each_member's_sign": {"agree": 2, "disagree": 0}, "on_each_pair's_order": {"agree": 0, "disagree": 0, "too_close_to_tell": 1}, "mean_difference": 0.32, "mean_absolute_difference_as_percent_of_the_mean_size": 81.0, "mean_absolute_difference_in_changes_between_members_as_percent_of_their_mean_size": null}}}, {"quantity": "the reaction energy, in eV", "methods_and_checks": ["Plane-wave PAW DFT on slabs in the DFT code, with no zero-point terms. A learned potential proposed the structures, r²SCAN+rVV10 converged them, and any other method is a single point on those. Where 17 saddles from the same search were set against experiments, mostly for small molecules on silicon and metals, r²SCAN+rVV10's energy from the gas was off by 0.38 eV on average (70% of their mean size), and too low in 16. Against seven measured activation energies of eliminations from silanes, halodisilanes and germanes in the gas, r²SCAN+rVV10 with zero-point terms was off by 0.18 eV on average (8%), and missed our mark on the changes between like reactions (0.28 eV off, or about 100% of their mean size). On those molecules ωB97M-V (7%) and CCSD(T) (5%) met our marks. The highest step of one atom's removal didn't predict the measured activation energies of eight whole etches of Si and SiO₂, and missed our mark. Three of those, all by halogens or their atoms, had a stage for which no path to a stable product was found, and the other five were off by 0.8 eV on average (about 80%). RPBE has no dispersion term, so can put a state that dispersion binds, as it does a large adsorbed molecule, far too high. The methods' agreement is therefore also counted without it. A value “on a cluster” is a hybrid's on the slab, corrected to the named method on a cluster that is cut from it, and so isn't independent of that hybrid's."], "members": [{"member": "0", "note": "Its own record lists a doubt.", "r²SCAN+rVV10": -0.87, "CCSD(T) on a cluster": -0.79, "HSE06-D3(BJ)": -0.64, "rev-vdW-DF2": -0.74, "RPBE": -0.33, "ωB97M-V": -0.89}, {"member": "1", "note": "Its own record lists a doubt.", "r²SCAN+rVV10": -1.55, "CCSD(T) on a cluster": -1.54, "HSE06-D3(BJ)": -1.32, "rev-vdW-DF2": -1.37, "RPBE": -1.01, "ωB97M-V": -1.58}], "agreement": {"margin": 0.03, "all methods but CCSD(T) on a cluster and RPBE": {"on_each_member's_sign": {"agree": 2, "disagree": 0}, "on_each_pair's_order": {"agree": 1, "disagree": 0}}, "all methods": {"on_each_member's_sign": {"agree": 2, "disagree": 0}, "on_each_pair's_order": {"agree": 1, "disagree": 0}}, "HSE06-D3(BJ) against r²SCAN+rVV10": {"on_each_member's_sign": {"agree": 2, "disagree": 0}, "on_each_pair's_order": {"agree": 1, "disagree": 0}, "mean_difference": 0.23, "mean_absolute_difference_as_percent_of_the_mean_size": 19.0, "mean_absolute_difference_in_changes_between_members_as_percent_of_their_mean_size": 0.0}, "rev-vdW-DF2 against r²SCAN+rVV10": {"on_each_member's_sign": {"agree": 2, "disagree": 0}, "on_each_pair's_order": {"agree": 1, "disagree": 0}, "mean_difference": 0.155, "mean_absolute_difference_as_percent_of_the_mean_size": 12.8, "mean_absolute_difference_in_changes_between_members_as_percent_of_their_mean_size": 7.4}, "ωB97M-V against r²SCAN+rVV10": {"on_each_member's_sign": {"agree": 2, "disagree": 0}, "on_each_pair's_order": {"agree": 1, "disagree": 0}, "mean_difference": -0.025, "mean_absolute_difference_as_percent_of_the_mean_size": 2.1, "mean_absolute_difference_in_changes_between_members_as_percent_of_their_mean_size": 1.5}, "CCSD(T) on a cluster against r²SCAN+rVV10": {"on_each_member's_sign": {"agree": 2, "disagree": 0}, "on_each_pair's_order": {"agree": 1, "disagree": 0}, "mean_difference": 0.045, "mean_absolute_difference_as_percent_of_the_mean_size": 3.7, "mean_absolute_difference_in_changes_between_members_as_percent_of_their_mean_size": 10.3}, "RPBE against r²SCAN+rVV10": {"on_each_member's_sign": {"agree": 2, "disagree": 0}, "on_each_pair's_order": {"agree": 1, "disagree": 0}, "mean_difference": 0.54, "mean_absolute_difference_as_percent_of_the_mean_size": 44.6, "mean_absolute_difference_in_changes_between_members_as_percent_of_their_mean_size": 0.0}}}]}